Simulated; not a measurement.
{"formula": "CaAgGa", "space_group": "Pnma", "property": "optical response and colour of a metal", "method": {"name": "r²SCAN", "program": "dft", "known_error": "In our tests on 21 metals, its reflectance near 633 nm missed the measured one by 4 percentage points in the median, but by 19 to 28 in copper, TiN and AuAl₂, and in an earlier test by 38 in VN."}, "notes": ["The spectrum is that of independent particles, without local fields or spin–orbit coupling. The free electrons' damping isn't calculated, but taken as 0.1 eV. The transitions between bands are smeared by 0.1 eV, and their lifetimes, which would smooth peaks and dips, are left out.", "A reflectance is a flat surface's at normal incidence, and the colour is that of its mirror reflection in daylight. They and ε are means over polarisations. The film is free-standing and has that mean ε, and the sunlight is AM1.5G. The sphere is far smaller than the wavelength, and a value for a range is a mean over photon energy. The dip is the lowest clear local minimum from 390 to 750 nm, and its place is only rough.", "r²SCAN puts the filled d bands of Ag too high, so any transitions from them begin too low, in a true metal by some tenths of an eV.", "The lowest plasmon is taken as the first energy at which ε₁ rises through zero with an ε₂ under 2, or under 5 if that zero is sharp. The strongest peak of energy loss can lie far higher. Over 8 eV ε₁ often grazes zero, so the plasmon can be many eV wide, and another zero could have counted. Its energy hasn't been tested against measurement."], "caution": "The crystal's structure or ground state is in some doubt; see the notes after the results.", "values": {"unscreened_plasma_energy_of_free_electrons_eV": 4.08, "least_unscreened_plasma_energy_over_polarisations_eV": 3.38, "polarisation_of_plasmon_and_onset": "along c", "lowest_plasmon_eV": 11.93, "interband_onset_eV": null, "reflectance_percent": {"450 nm": 65, "550 nm": 64, "633 nm": 58, "650 nm": 58}, "permittivity_at_633_nm": {"ε1": -4.6, "ε2": 19}, "dip_in_reflectance": {"wavelength_nm": 740, "reflectance_percent": 56}, "interband_ε2": {"0.5 eV": 63, "0.75 eV": 40, "1 eV": 34, "1.25 eV": 20, "1.5 eV": 18, "2 eV": 19, "3 eV": 6.4, "5 eV": 4.4}, "plasmonic_quality_−ε1/ε2_at_633_nm": 0.24, "colour_CIELAB": {"L*": 83, "a*": -3, "b*": -1, "C*": 3}, "sunlight_absorbed_by_an_opaque_piece_percent": 36, "daylight_through_a_10_nm_film_percent": 25, "width_of_hyperbolic_range_eV": 0.0, "absorption_of_a_small_sphere_in_water_um2_per_um3": {"400 to 700 nm": 22, "700 to 1350 nm": 6.1}, "mean_interband_ε2_from_800_to_2500_nm": 32}, "structure": {"cell": {"a": 7.361, "b": 4.619, "c": 7.72}, "sites": [["Ca", "4c", 0.0051, 0.25, 0.2007], ["Ag", "4c", 0.303, 0.25, 0.9096], ["Ga", "4c", 0.1862, 0.25, 0.5821]], "relaxed_in": "r²SCAN", "starting_structure": "a calculated one from the Open Quantum Materials Database"}, "ground_state": {"method": "r²SCAN", "program": "dft", "energy_above_hull_meV_per_atom": 37, "magnetic_order": "none"}, "notes_on_the_results": {"notes": ["The free electrons' plasma energy is 4.08 eV (3.4 along a, 4.4 along b and 4.4 along c). The plasmon is given for light polarised along c, where the crystal conducts best. With the transitions between bands, the lowest plasmon lies at 11.93 eV, where that polarisation's ε₁ rises through zero and ε₂, with the free electrons' part, is 0.64.", "For light polarised along c, the ε₂ of the transitions between bands is already over 1 at 0.3 eV, the lowest energy that is looked at, so no onset is given. A clear window, in which it stays under 1 just above the plasmon, is looked for only where the plasmon lies under 5 eV.", "At 633 nm, depending on the polarisation, it reflects 58% along a, 63% along b and 54% along c, a contrast of 9 points.", "Between 0.5 and 5 eV, a small sphere of it in water absorbs with its most prominent peak at 3.92 eV, where its cross-section for each volume is 87 μm² per μm³ and ε is −2.5 + 3.5i for the polarisation that absorbs most. The sphere's plasmon needs ε₁ near −3.5 and a small ε₂.", "From 1.27 eV to 1.86 eV, ε₁ is negative for one polarisation and positive for another, and that is the widest of several such stretches. But to count as hyperbolic it has to be larger in size than ε₂ in both, and no such range is 0.05 eV wide. Within that stretch it comes nearest at 1.68 eV, where ε is 3.8 + 21i along a, −1.8 + 16i along b and −10 + 15i along c.", "The remaining notes are on the crystal's structure and ground state.", "The crystal lies 37 meV per atom above another structure of this formula, one built by analogy with a form of CeAgGa, in space group Imm2."]}, "run_times": {"this_property": ["r²SCAN single point with independent-particle optics (12 atoms, 224 k-points, 112-point k-mesh for the optics, 181 bands, k·p interpolation between the k-points): 82 s on 4 vCPUs (AMD EPYC)."]}}